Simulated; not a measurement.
{"formula": "Ca2NiRuSn4", "space_group": "Amm2", "property": "plasma frequency and Fermi velocity", "method": {"name": "r²SCAN", "program": "The DFT code and BoltzTraP2 26.3.1", "known_error": "In our tests on 28 metals, its plasma frequencies missed the measured ones by 13% in the median and were mostly too high, most of all in the magnets Fe and FeSn, at 1.7 and 2.6 times the measured."}, "notes": ["BoltzTraP2 interpolated the bands from 505 irreducible k-points. The sums over the Fermi surface are at 300 K, without spin–orbit coupling. The plasma frequency is Drude's, unscreened. All electrons are taken to have one mean free path λ, which isn't calculated. Correlations that make electrons heavier are left out."], "values": {"plasma_frequency_eV": 3.59, "rms_fermi_velocity_1e5_m_per_s": 5.44, "resistivity_times_mean_free_path_1e-16_ohm_m2": 22.3, "lowest_plasma_frequency_eV": 3.05, "highest_plasma_frequency_eV": 4.46, "resistivity_times_mean_free_path_along_best_axis_1e-16_ohm_m2": 14.2, "resistivity_times_mean_free_path_along_worst_axis_1e-16_ohm_m2": 32.0}, "structure": {"cell": {"a": 7.398, "b": 4.285, "c": 11.003}, "sites": [["Ca", "2a", 0, 0, 0], ["Ca", "2b", 0.5, 0, 0.1276], ["Ni", "2a", 0, 0, 0.2758], ["Ru", "2b", 0.5, 0, 0.8522], ["Sn", "4c", 0.1976, 0, 0.7091], ["Sn", "4c", 0.2934, 0, 0.4154]], "relaxed_in": "r²SCAN", "starting_structure": "a calculated one from the Open Quantum Materials Database"}, "ground_state": {"method": "r²SCAN", "program": "dft", "energy_above_hull_meV_per_atom": 5, "magnetic_order": "none"}, "notes_on_the_results": {"notes": ["The plasma frequency is 4.46 eV along b, 3.07 along c and 3.05 along a, with a root mean square of 3.59. On their own k-mesh, these sums have 0.36 states per eV and atom at the Fermi level.", "The resistivity times λ is 14.2 × 10⁻¹⁶ Ω m² along b, 30.6 along c and 32.0 along a, with a harmonic mean of 22.3."]}, "run_times": {"this_property": ["r²SCAN single point with band energies (8 atoms, 300 k-points, bands at 90 k-points): 37 s on 4 vCPUs (AMD EPYC).", "r²SCAN single point with band energies, 4 runs (8 atoms, 300 k-points): from 16 s (bands at 228 k-points) to 26 s (bands at 320 k-points) on 16 vCPUs (AMD EPYC), summing to 80 s.", "BoltzTraP2, band interpolation and Boltzmann transport, 3 runs (8 atoms, 5 bands): from 5 s (90 irreducible k-points) to 7 s (228 irreducible k-points) on 4 vCPUs (Intel Xeon), summing to 18 s.", "Together these used 25 vCPU-minutes."]}}